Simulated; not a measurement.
{"formula": "Ni5Ir2GaSi2", "space_group": "P4/mbm", "property": "magnetic ground state among collinear orders", "method": {"name": "r²SCAN", "program": "dft", "known_error": "On metals of V to Ni other than oxides and halides in our tests, it told rightly whether a magnet has a net moment or is an antiferromagnet in 82 of 96, made strong magnets' net moments 14% too large on average, and gave moments to 13 of 22 that have no magnetic order. Its competing phases and elements may have used any of our builds. Put on one zero, their energies agreed within 0.13 meV per atom in nine of ten, but about one magnetic run in fifty ended in another state."}, "notes": ["The moments are spins alone, and a site's is that within a sphere whose radius is about 0.4 of its atom's shortest bond.", "A label such as Ni1 counts that element's sites, in the structure's order.", "The values with spin–orbit coupling rest on a further run, with no atom moved and the spins started along c. All the others leave it out.", "Moments that are too large can reverse the polarisation's sign, as they do in iron.", "In our tests r²SCAN made most magnetic metals' net moments too large, a few by over half. A weak moment can be several times too large, and even a large one may not be real."], "caution": "Some of these results are doubtful; see the notes after them.", "values": {"magnetic_order": "ferromagnetic", "kind_of_order_is_decided_in_this_method": false, "net_moment_μB_per_formula_unit": 0.79, "magnetisation_T": 0.078, "site_moments_μB": {"Ni1": 0.13, "Ni2": 0.15, "Ir": 0.08}, "spin_polarisation_at_fermi_level_percent": -36, "with_spin_orbit": {"net_spin_moment_μB_per_formula_unit": 0.45}, "without_it_on_the_same_k_points": {"net_spin_moment_μB_per_formula_unit": 0.67}, "list_of_orders": [{"order": "parallel spins", "energy_meV_per_magnetic_atom": -0.6}, {"order": "no moments", "energy_meV_per_magnetic_atom": 0}]}, "structure": {"cell": {"a": 8.115, "c": 3.605}, "sites": [["Ni", "2c", 0, 0.5, 0.5], ["Ni", "8j", 0.0708, 0.2026, 0.5], ["Ir", "4g", 0.1695, 0.6695, 0], ["Ga", "2a", 0, 0, 0], ["Si", "4g", 0.3745, 0.8745, 0]], "relaxed_in": "r²SCAN", "starting_structure": "a calculated one from the Alexandria database"}, "ground_state": {"method": "r²SCAN", "program": "dft", "energy_above_hull_meV_per_atom": 81}, "notes_on_the_results": {"notes": ["By their coarse meshes of k-points, the list's energies can be several meV off.", "The polarisation is averaged over about 0.1 eV, and is negative since it favours the minority spin.", "The magnetic order is undecided, since the lowest states are too close to rank with confidence. One of them has no moments, and the values are for another. DFT often gives a metal weak moments that the real one lacks, so this one's may not be real.", "This is the lowest state found from nine collinear starts. The list's distances and energies, per Ni or Ir atom, are from rougher runs with fewer k-points, on the structure relaxed from parallel spins. With the two compared states relaxed and with the full k-points, the best other state lies 0.4 meV per Ni or Ir atom higher."]}}